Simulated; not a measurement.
{"formula": "In2(TeO3)3", "space_group": "Pnma", "property": "electronic permittivity and Born charges", "method": {"name": "HSE06 perturbation theory, with the ions held, on the structure from r²SCAN", "program": "dft", "known_error": "In our tests of HSE06 on 19 crystals without moments, the electronic permittivity was typically 2% from the measured one, and at worst 35% too low."}, "notes": ["The indices and the reflectance, at normal incidence, hold well below the gap and above the vibrations, and the polarisability is by Clausius and Mossotti's relation. A single permittivity is a mean over directions, and the single index and the reflectance follow from the mean electronic permittivity. The principal indices are listed lowest first, and the birefringence is their spread.", "Tensors have x along a and y in the plane of a and b, and a Born tensor is that of the atom at its site's listed position, with a row for each direction of the field. An element's sites are numbered in the structure's order.", "The structure's stability wasn't tested in HSE06.", "The values leave out spin–orbit coupling.", "The remaining notes are on the crystal's structure and ground state.", "The gap in r²SCAN is typically 20 to 30% too narrow, by our tests."], "structure": {"cell": {"a": 8.151, "b": 18.334, "c": 5.483}, "sites": [["In", "8d", 0.1872, 0.0632, 0.2065], ["Te", "4c", 0.1535, 0.25, 0.272], ["Te", "8d", 0.1354, 0.6303, 0.1854], ["O", "4c", 0.3552, 0.25, 0.4461], ["O", "8d", 0.065, 0.572, 0.9087], ["O", "8d", 0.1534, 0.1242, 0.5417], ["O", "8d", 0.1772, 0.5414, 0.3757], ["O", "8d", 0.2087, 0.1734, 0.0513]], "relaxed_in": "r²SCAN", "starting_structure": "a calculated one from the Materials Project"}, "values": {"electronic_permittivity": 4.21, "refractive_index": 2.05, "principal_refractive_indices": [1.979, 2.077, 2.099], "birefringence": 0.119, "reflectance_below_the_gap": 0.119, "electronic_polarisability_Å3_per_formula_unit": 25.3, "electronic_permittivity_tensor": [[3.92, 0, 0], [0, 4.31, 0], [0, 0, 4.4]], "born_charges_e": [{"site": "In", "mean": 3.58, "tensor": [[3.23, 0.18, 0.41], [0.06, 3.96, -0.31], [0.37, 0.26, 3.56]]}, {"site": "Te1", "mean": 3.9, "tensor": [[3.4, 0, 1.27], [0, 4.49, 0], [1.32, 0, 3.8]]}, {"site": "Te2", "mean": 4.4, "tensor": [[3.86, 0.27, 0.3], [0.42, 4.33, -0.45], [0.03, -0.45, 5.0]]}, {"site": "O1", "mean": -2.45, "tensor": [[-2.72, 0, -0.24], [0, -2.48, 0], [-1.19, 0, -2.16]]}, {"site": "O2", "mean": -2.11, "tensor": [[-2.28, -0.49, -0.79], [-0.04, -1.75, -0.61], [-0.19, -0.85, -2.3]]}, {"site": "O3", "mean": -2.13, "tensor": [[-2.52, -0.26, -0.24], [0.38, -1.68, 0.2], [-0.33, 0.04, -2.17]]}, {"site": "O4", "mean": -2.25, "tensor": [[-1.23, 0.19, -0.37], [0.31, -3.24, 0.22], [-0.58, 0.76, -2.3]]}, {"site": "O5", "mean": -2.21, "tensor": [[-1.4, -0.05, 0.19], [0.57, -2.63, -1.23], [0.65, -1.06, -2.61]]}]}, "ground_state": {"method": "r²SCAN", "program": "dft", "energy_above_hull_meV_per_atom": 0, "magnetic_order": "none"}, "run_times": {"this_property": ["HSE06 single point (56 atoms, 6 k-points): 47 s on 16 vCPUs (AMD EPYC).", "HSE06 DFPT permittivity and Born charges with their ground state (56 atoms, 6 k-points, further k-points of its own for the field's response): 3.6 min on 32 vCPUs (AMD EPYC).", "Together these used 2.1 vCPU-hours."]}}